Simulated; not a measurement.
{"material": "Cmcm CaAg(001) on Fm-3m Ir₂P(110)", "family": "joints between two conductors", "design": {"substrate": "Ir2P", "film": "CaAg", "fit": 1}, "method": "One abrupt interface between two stoichiometric slabs in vacuum, at 0 K, with the film strained to the substrate. Indices are on the axes of each space group's standard setting. Each crystal was relaxed beforehand in r²SCAN+rVV10 in VASP. The learned potential PET-MAD ranked its faces and endings, and with D3 chose the arrangement, and but for magnetic metals and some other magnets set the film's thinning and inner displacements and each slab's far face, which DFT holds as they are. r²SCAN+rVV10 in our DFT code (PAW, 480 eV, dipole correction) relaxed up to 6 Å on each side of the interface, and the same atoms of each slab alone, for up to three pairs of endings. The values are those of the pair with the highest work of separation less the cost of its two cuts, which is the potential's less what the bare slabs gain in DFT.", "check_against_measurements": {"summary": "The works were compared with published values for 30 pairs. The 6 pairs of solid elements, whose values rest on estimated surface energies, were 0.27 J/m² off (root mean square), but the 24 of a metal on a carbide, nitride or boride, mostly measured as liquid drops and then raised by 28% (the median by which the solid metals' calculated surface energies exceed their liquids' measured surface tensions), were 1.3 J/m² too high on average, and their differences hardly beat predicting none (1.15 against 1.26 J/m²). The work functions of 41 faces, nearly all of elements, were 0.31 eV off, and 0.11 eV too low on average. Works between other compounds, and the distance, are unchecked. About a fifth of the library was added after this comparison: most of its magnets, ordered alloys and semimetals, every crystal of over 24 atoms, and those with Pr, Nd or a noble gas.", "properties": {"work of separation": {"bar": "missed, with an error in a change of 1.18 J/m², against a bar of 0.45 and 1.44 for predicting no change", "least_change_taken_as_resolved": "1.45 J/m²"}, "contact potential": {"bar": "missed, with an error in a change of 0.41 eV, against a bar of 0.30 and 0.82 for predicting no change", "least_change_taken_as_resolved": "0.45 eV"}}}, "warnings": ["Nothing tests how far the two crystals would react in time, or whether this interface could be grown. Other faces, endings or oxygen contents can give very different values."], "substrate": {"formula": "Ir2P", "space_group": "Fm-3m", "lattice_lengths_A": [5.531, 5.531, 5.531], "face": "(110)", "cells_in_the_ending": 1, "outer_planes_before_relaxing": "Ir₂P, Ir₂P at 2.0 Å", "on_the_relaxed_bare_face": "each element's outermost atom lies at a depth of 0.0 Å for P and 0.0 Å for Ir", "bare_work_function_eV": 5.13}, "film": {"formula": "CaAg", "space_group": "Cmcm", "lattice_lengths_A": [3.979, 11.276, 4.695], "face": "(001)", "cells_in_the_ending": 1, "outer_planes_before_relaxing": "CaAg, CaAg at 2.3 Å", "on_the_relaxed_bare_face": "each element's outermost atom lies at a depth of 0.0 Å for Ca and 0.1 Å for Ag", "note": "The lattice lengths are the unstrained crystal's, and the bare levels the strained film's.", "bare_work_function_eV": 3.23}, "fit": "2 cells of CaAg(001) on 2 of Ir₂P(110), with [100] along [1-10], in 43.3 Å² and 56 atoms; the film is strained by −1.7% and −1.9% in the plane and +1.7% along its normal", "values": {"work_of_separation_J_per_m2": 2.93, "shortest_distance_across_A": 2.83, "contact_potential_eV": -1.9}, "standard_errors": {}, "definitions": {"work_of_separation_J_per_m2": "The energy to part the interface into two relaxed slabs, with the film still strained.", "shortest_distance_across_A": "The shortest distance between an atom of the substrate and one of the film.", "contact_potential_eV": "The film's work function less the substrate's, on the bare faces that join."}, "search": ["the learned potential PET-MAD, with D3's dispersion, relaxed 32 placings, and has a work of separation of 3.00 J/m² for this one", "Ir₂P ends, before relaxing and in one cell of its face, in Ir₂P, Ir₂P at 2.0 Å", "CaAg ends, before relaxing and in one cell of its face, in CaAg, CaAg at 2.3 Å"], "other_endings": [], "bonding": "shortest distance across 2.83 Å (Ag–Ir, the film's atom first); contacts within 1.17 times their covalent radii and 0.7 Å of both atoms' shortest: Ag–Ir 9.2 per nm² at 2.83–2.85 Å, Ag–P 4.6 per nm² at 2.87–2.88 Å, Ca–Ir 18.5 per nm² at 2.96–3.07 Å, Ca–P 4.6 per nm² at 3.25–3.26 Å", "structure": {"cell_A": [[3.911, 0.0, 0.0], [0.0, 11.062, 0.0], [0.0, 0.0, 34.56]], "symbols": "Ir Ir P Ir Ir P Ir Ir P Ir Ir P Ir Ir P Ir Ir P Ir Ir P Ir Ir P Ir Ir P Ir Ir P Ir Ir P Ir Ir P Ca Ag Ca Ag Ca Ag Ca Ag Ca Ag Ca Ag Ca Ag Ca Ag Ca Ag Ca Ag", "substrate_atoms": 36, "positions_from_the_learned_potential_A": [[0.0, 4.17, 6.59], [0.0, 1.36, 6.59], [1.96, 2.77, 6.57], [1.96, 1.38, 8.5], [1.96, 4.15, 8.51], [0.0, 0.0, 8.47], [0.0, 4.15, 10.44], [0.0, 1.38, 10.44], [1.96, 2.77, 10.46], [1.96, 1.38, 12.39], [1.96, 4.15, 12.4], [0.0, 0.0, 12.38], [0.01, 4.13, 14.33], [0.01, 1.39, 14.32], [1.97, 2.77, 14.4], [1.97, 1.33, 16.28], [1.97, 4.17, 16.32], [0.01, 11.05, 16.24], [0.0, 9.7, 6.59], [0.0, 6.89, 6.59], [1.96, 8.3, 6.57], [1.96, 6.92, 8.5], [1.96, 9.68, 8.51], [0.0, 5.53, 8.47], [0.0, 9.68, 10.44], [0.0, 6.91, 10.44], [1.96, 8.3, 10.46], [1.95, 6.91, 12.39], [1.96, 9.68, 12.4], [0.0, 5.53, 12.38], [3.91, 9.66, 14.33], [3.9, 6.92, 14.32], [1.95, 8.3, 14.4], [1.94, 6.86, 16.28], [1.95, 9.7, 16.32], [3.9, 5.52, 16.24], [0.96, 2.47, 27.99], [0.96, 5.58, 27.95], [2.92, 4.91, 25.68], [2.92, 1.81, 25.68], [0.96, 2.54, 23.33], [0.96, 5.65, 23.33], [3.08, 4.9, 21.03], [2.78, 1.76, 20.89], [0.09, 2.68, 18.08], [1.44, 5.54, 18.72], [2.92, 8.01, 27.99], [2.92, 0.05, 27.95], [0.96, 10.44, 25.68], [0.96, 7.34, 25.68], [2.92, 8.07, 23.33], [2.92, 0.12, 23.33], [0.8, 10.43, 21.04], [1.11, 7.29, 20.89], [3.82, 8.22, 18.08], [2.44, 0.0, 18.73]], "relaxed_positions_A": [[0.0, 4.17, 6.59], [0.0, 1.36, 6.59], [1.96, 2.77, 6.57], [1.96, 1.38, 8.5], [1.96, 4.15, 8.51], [0.0, 0.0, 8.47], [0.0, 4.15, 10.44], [0.0, 1.38, 10.44], [1.96, 2.77, 10.46], [1.96, 1.39, 12.4], [1.96, 4.14, 12.41], [0.0, -0.0, 12.41], [0.0, 4.13, 14.37], [0.01, 1.39, 14.36], [1.96, 2.77, 14.39], [1.97, 1.31, 16.28], [1.97, 4.19, 16.33], [0.01, 11.05, 16.29], [0.0, 9.7, 6.59], [0.0, 6.89, 6.59], [1.96, 8.3, 6.57], [1.96, 6.92, 8.5], [1.96, 9.68, 8.51], [0.0, 5.53, 8.47], [0.0, 9.68, 10.44], [0.0, 6.91, 10.44], [1.96, 8.3, 10.46], [1.95, 6.92, 12.4], [1.96, 9.68, 12.41], [0.0, 5.53, 12.41], [3.91, 9.66, 14.37], [3.9, 6.92, 14.36], [1.95, 8.3, 14.38], [1.95, 6.84, 16.28], [1.95, 9.72, 16.33], [3.9, 5.51, 16.29], [0.97, 2.53, 28.04], [0.97, 5.64, 28.0], [2.92, 4.97, 25.73], [2.92, 1.86, 25.74], [0.97, 2.6, 23.38], [0.97, 5.71, 23.38], [3.1, 4.91, 21.08], [2.77, 1.76, 20.96], [0.08, 2.69, 18.09], [1.44, 5.54, 18.77], [2.92, 8.07, 28.04], [2.92, 0.11, 28.0], [0.97, 10.5, 25.73], [0.97, 7.4, 25.74], [2.92, 8.13, 23.38], [2.92, 0.18, 23.38], [0.8, 10.44, 21.09], [1.12, 7.29, 20.96], [3.83, 8.23, 18.09], [2.45, 0.01, 18.77]], "largest_force_eV_per_A": 0.014}, "run_times": ["structure search with the learned potential PET-MAD and D3 (56 atoms): 94 s on 16 vCPUs (AMD EPYC).", "r²SCAN+rVV10 relaxation of a slab in our DFT code, 2 runs (36 to 56 atoms): 36 to 179 s each on 16 vCPUs (Intel Xeon).", "r²SCAN+rVV10 single point of a slab in our DFT code, 2 runs (36 to 56 atoms): 55 to 131 s each on 16 vCPUs (Intel Xeon).", "r²SCAN+rVV10 relaxation of a slab in our DFT code (20 atoms): 59 s on 16 vCPUs (Intel Xeon).", "r²SCAN+rVV10 single point of a slab in our DFT code (20 atoms): 105 s on 16 vCPUs (Intel Xeon)."]}